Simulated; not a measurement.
{"formula": "La4Ir2Au", "space_group": "Pnma", "property": "Mössbauer parameters", "of": {"nucleus": "197Au"}, "method": {"name": "r²SCAN", "program": "dft", "known_error": "Those of linear gold(I) were 11 to 38% too small, and those of square-planar gold(III) up to 1.9 mm/s off, most of all where the measured one is near zero."}, "notes": ["Spin–orbit coupling is left out, which can move the gradients at and beside Ir and Au. In our tests it moved some heavy elements' by next to nothing, and Bi's in Bi₂Se₃ by over half.", "The line was fitted to shifts from −1.47 to +2.45 mm/s, so one outside that range may be further off."], "structure": {"cell": {"a": 12.629, "b": 4.281, "c": 15.09}, "sites": [["La", "4c", 0.0148, 0.25, 0.2124], ["La", "4c", 0.1317, 0.25, 0.9765], ["La", "4c", 0.2131, 0.25, 0.6716], ["La", "4c", 0.4198, 0.25, 0.9225], ["Ir", "4c", 0.4219, 0.25, 0.6002], ["Ir", "4c", 0.4269, 0.25, 0.1112], ["Au", "4c", 0.2555, 0.25, 0.3364]], "relaxed_in": "r²SCAN", "starting_structure": "a guess, made by putting other elements into another crystal's structure, and relaxing or resizing it with learned potentials"}, "values": {"sites": {"Au": {"isomer_shift_mm_per_s": null, "quadrupole_splitting_mm_per_s": 0.54, "Vzz_1e21_V_per_m2": 5.13, "asymmetry": 0.07, "Vzz_axis": "at 41° to its shortest bond (to La)"}}}, "ground_state": {"method": "r²SCAN", "program": "dft", "energy_above_hull_meV_per_atom": 0, "magnetic_order": "none"}, "notes_on_the_results": {"notes": ["The parameters are for atoms at rest. Velocities are for the γ ray of 77.3 keV. The splitting has the sign of eQVzz, for the ground level's tabulated quadrupole moment Q of +547 mb (Stone, IAEA, INDC(NDS)-0833, 2021).", "At Au the isomer shift comes out as +7.37 mm/s.", "By Löwdin's projections in the DFT code, Au's d orbitals hold 9.66 electrons, and dxy + dx²−y² − (dxz + dyz)/2 − dz² is 0.00, with z along the axis of Vzz. These counts move charge from anions to cations, so they compare only between sites with like neighbours, and to about 0.03 electron. A positive imbalance makes Vzz more positive, but uneven p orbitals, which aren't counted, often outweigh it.", "The isomer shift is against a source in Pt, from the density at the nucleus by a straight line that is fitted to the measured shifts of 12 sites. It misses those by nearly a fifth of their range, so the shift isn't given as a value."]}, "run_times": {"this_property": ["r²SCAN single point with electric field gradients (28 atoms, 144 k-points): 4.8 min on 4 vCPUs (Intel Xeon).", "r²SCAN single point with electric field gradients on a coarser k-mesh as a check (28 atoms, 84 k-points): 3.4 min on 4 vCPUs (Intel Xeon).", "r²SCAN single point (28 atoms, 108 k-points): 1.7 min on 16 vCPUs (Intel Xeon).", "Together these used 60 vCPU-minutes."]}}